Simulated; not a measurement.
{"formula": "KAgPaSe4", "space_group": "P2_1/m", "property": "orbital make-up of the electronic states", "method": {"name": "r²SCAN+rVV10, with Löwdin's projections of the states", "program": "our DFT code", "known_error": "In our tests on 61 crystals, our DFT code and VASP agreed within 0.05 eV on a centre and 1 point on a share nine times in ten, but another choice of orbitals often changes a share by 10 to 60% of itself, and typically moves a centre by 0.1 eV, or by 0.3 for an early metal's d and 0.7 for a metal's p."}, "notes": ["Our DFT code projects the states on free atoms' orbitals, made orthogonal by Löwdin's method, and our own script averages over energy, so counts and shares are approximate.", "A shell's centre is the mean energy of the middle 80% of its filled states, over all its element's atoms, and its marks are the means around their 10% and 90% points. Its count includes its share of the bonds, so a formally empty shell has one too.", "Energies are from the Fermi level, and states are counted down to −12 eV, or −17 for K 3p, Pa 6d and Se 4p. A shell may have gaps between its marks, so its centre is a mean and needn't be a level. Weight in a distant band can pull a mark far out, and the centre too.", "In reality the 5f states of Pa are much changed by spin–orbit coupling and by correlation, which are left out, so their figures are only a rough guide.", "Densities of states are of both spins, and are converged to about 5%, except beside narrow peaks and in dips. Those at the Fermi level are averaged over about 0.1 eV, so beside a steep edge they take in its tail.", "The empty d shell of K isn't projected on, though those of Ca, Sr and Ba are. So the other atoms' figures take in part of that weight, and can read up to about a fifth higher than they would beside one of those three.", "The rest of the states lies in shells that aren't named, such as most elements' outer s, or in no orbital, as between the atoms. Most metals' empty p shells aren't projected on, so their neighbours' counts and shares take in part of that weight.", "The d shell of Pa is wide enough to take in part of the neighbours' states, so its weight in the filled states and at the Fermi level can be too high.", "These states are calculated without spin–orbit coupling, which would split Se 4p.", "The remaining notes are on the crystal's structure and ground state.", "Few compounds of Pa have been made, so a missing competing phase is likelier than usual."], "values": {"filled_shells": {"K 3p": {"electrons_per_atom": 6.0, "centre_eV": -14.28, "lower_mark_eV": -14.4, "upper_mark_eV": -14.0}, "Ag 4d": {"electrons_per_atom": 9.7, "centre_eV": -4.75, "lower_mark_eV": -5.5, "upper_mark_eV": -2.6}, "Pa 6d": {"electrons_per_atom": 2.8, "centre_eV": null, "lower_mark_eV": null, "upper_mark_eV": -1.8}, "Pa 5f": {"electrons_per_atom": 1.7, "centre_eV": -1.88, "lower_mark_eV": -3.7, "upper_mark_eV": -0.7}, "Se 4p": {"electrons_per_atom": 4.4, "centre_eV": -3.02, "lower_mark_eV": -5.4, "upper_mark_eV": -1.3}}, "states_at_the_fermi_level_per_eV_per_atom": 0.12, "mean_states_per_eV_per_atom_in_ranges_from_the_fermi_level": {"−1.5 to 0 eV": 0.37, "−0.3 to 0 eV": 0.1, "0 to 0.3 eV": 0.28, "0 to 1.5 eV": 1.34}, "shares_at_the_fermi_level_percent": {"Pa 5f": 54, "Se 4p": 35, "Pa 6d": 4, "Ag 4d": 3, "the rest": 4}, "states_at_the_fermi_level_per_eV_per_atom_of_its_element": {"Ag 4d": 0.022, "Pa 6d": 0.036, "Pa 5f": 0.47, "Se 4p": 0.075}}, "structure": {"cell": {"a": 7.266, "b": 5.778, "c": 9.468, "beta": 112.96}, "sites": [["K", "2e", 0.1983, 0.25, 0.4506], ["Ag", "2e", 0.0476, 0.25, 0.7888], ["Pa", "2e", 0.7127, 0.25, 0.9389], ["Se", "2e", 0.1438, 0.25, 0.0876], ["Se", "2e", 0.6788, 0.25, 0.6421], ["Se", "4f", 0.3429, 0.5158, 0.7994]], "relaxed_in": "r²SCAN+rVV10", "starting_structure": "a calculated one from the Alexandria database"}, "ground_state": {"method": "r²SCAN+rVV10", "program": "our DFT code", "energy_above_hull_meV_per_atom": 38, "magnetic_order": "none"}, "notes_on_the_results": {"notes": ["Part of Pa 6d lies far down, among the s bands, which pull its lower mark down to −13.2 eV, and can pull its centre too, which comes out at −4.85 eV, so neither is given as a value.", "Within 1.5 eV of the Fermi level the density of states, per eV and atom and averaged over about 0.1 eV, is highest (3.21) at +0.55 eV. It stays above half of that from +0.43 to +1.18 eV. Within 1.5 eV of the Fermi level it is lowest (0.096) at −0.25 eV."]}, "run_times": {"this_property": ["Our DFT code, r²SCAN+rVV10 single point with density of states (14 atoms, 144 k-points, 960-point k-mesh for the density of states): 2.3 min on 16 vCPUs (Intel Xeon)."]}}